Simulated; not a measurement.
{"formula": "AlTi4N3", "space_group": "P6_3/mmc", "property": "a calculation that gave no result", "of": "the optical frequencies, with the atoms that move in each", "method": {"name": "lattice dynamics at Γ, starting from the crystal as relaxed in r²SCAN0", "program": "our DFT code", "in_general": "The harmonic frequencies at the zone centre of the primitive cell are calculated in the ground state's own method and magnetic order, for a metal or an insulator. They leave out the longitudinal shift, anharmonicity and the rest of the zone, so they can't show that a crystal is stable. Against 15 or more crystals' measurements, r²SCAN's and HSE06's highest frequency was typically 2 or 3% off, more if soft. Our DFT code gives the force constants, or VASP the forces on displaced atoms, from which our own scripts take them. The scripts impose the crystal's symmetry and the acoustic sum rule, and find the modes."}, "notes": ["Its times may leave out other runs that it had begun."], "structure": {"cell": {"a": 2.959, "c": 23.236}, "sites": [["Al", "2c", "1/3", "2/3", 0.25], ["Ti", "4e", 0, 0, 0.1545], ["Ti", "4f", "1/3", "2/3", 0.054], ["N", "2a", 0, 0, 0], ["N", "4f", "1/3", "2/3", 0.6049]], "relaxed_in": "r²SCAN0", "starting_structure": "a measured one from the Crystallography Open Database"}, "notes_on_the_results": {"notes": ["It was stopped before it finished."]}, "run_times": {"this_calculation": ["Our DFT code, r²SCAN0 finite-difference Γ-point phonons with their ground state, unfinished (16 atoms, 867 k-points): 10 h on 32 vCPUs (Intel Xeon)."]}}